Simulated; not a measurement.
{"formula": "VCuZn3", "space_group": "C2/m", "property": "Bader charges", "method": {"name": "r²SCAN, with Bader's analysis of the density", "program": "our DFT code", "known_error": "In our tests on over 100 crystals, our DFT code's and VASP's mean charges of an element differed by 0.01 e in the median, and by about 0.3 e at most, in perchlorates, where our DFT code's match a calculation with all the electrons."}, "notes": ["Sites are numbered by element in the order of the structure's list, and are given only where an element's atoms differ by 0.05 e or more.", "A Bader charge is not an oxidation state: in a salt it's usually smaller, and in an alloy it also counts how the atoms share the space.", "Our own script averages the atoms' charges, and gives any maximum of the density on a bond between two like atoms of a non-metal or metalloid to those atoms.", "Electrons between the atoms, as in an electride, count as an atom's unless the density has a maximum there."], "caution": "The crystal's structure or ground state is in some doubt; see the notes after the results.", "structure": {"cell": {"a": 15.318, "b": 3.126, "c": 5.726, "beta": 101.07}, "sites": [["V", "4i", 0.2054, 0, 0.3616], ["Cu", "4i", 0.4001, 0, 0.9522], ["Zn", "4i", 0.003, 0, 0.2366], ["Zn", "4i", 0.1957, 0, 0.858], ["Zn", "4i", 0.4015, 0, 0.4517]], "relaxed_in": "r²SCAN", "starting_structure": "a calculated one from the Alexandria database"}, "values": {"mean_charges_e": {"V": 0.62, "Cu": -0.31, "Zn": -0.11}, "charges_of_unlike_sites_e": {"Zn1": 0.05, "Zn2": -0.18, "Zn3": -0.18}, "mean_basin_volumes_Å3": {"V": 12.0, "Cu": 13.7, "Zn": 13.9}}, "ground_state": {"method": "r²SCAN", "program": "our DFT code", "energy_above_hull_meV_per_atom": 110, "magnetic_order": "antiferromagnetic"}, "notes_on_the_results": {"notes": ["The remaining notes are on the crystal's structure and ground state.", "Only some starts reach its moments, and DFT often gives such a metal moments that the real one lacks, so this one's may not be real."]}, "run_times": {"this_property": ["Our DFT code, r²SCAN single point with Bader charges (20 atoms, 400 k-points, spin-polarised): 2.0 min on 16 vCPUs (Intel Xeon)."]}}